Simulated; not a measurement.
{"material": "amorphous Ga₀.₇Zr₀.₃O₁.₆₅ on Si", "family": "amorphous insulators on silicon, germanium and other cubic channels", "design": {"channel": "Si", "host": "Ga", "guest": "Zr", "share": 0.3, "nitrogen": 0}, "what": "one periodic stack of amorphous Ga₀.₇Zr₀.₃O₁.₆₅ and Si(001), with two interfaces", "formula": "Ga32Zr14O92Si88", "method": "A stack is periodic, with two abrupt interfaces on Si(001), and has no native oxide, interlayer, hydrogen or fixed charge. The insulator has just enough extra anions to take the electrons of the faces' cut bonds. The insulator was melted and quenched between the faces by the learned potential PET-MAD, with every mass set to 25 u, under restraints that keep the channel whole, its back bonds free of anions, the anions apart and the film unpolarised. Then r²SCAN relaxed it for up to about eight steps at one k-point, with the channel's inner planes held, and lined up the two sides by the potentials at their atoms. The insulator's edges are medians over 6 cells of the glass alone, which PET-MAD quenched and r²SCAN relaxed. They are from PBE0 with 1/ε∞ of exact exchange, in one snapshot of PET-MAD's zero-point and 300 K vibrations. The channel's edges are HSE06's at r²SCAN's lattice, with the valence edge raised as spin–orbit coupling raises r²SCAN's. The code is our DFT code, but for the channel's lattice and spin–orbit shift and the glass's ε∞, which are VASP's.", "check_against_measurements": {"summary": "This method failed its check, against internal photoemission from one group on 12 channels and photoemission from seven groups on silicon. Between channels, a change in the insulator's conduction edge over the channel's valence edge was 0.68 eV off (root mean square), where 0.5 was allowed and predicting no change gives 0.70. A change of insulator was 0.69 eV off for electrons, against 0.64, and 0.87 for holes, against 0.92. Without silica, both were about twice as far off as predicting no change. Against internal photoemission, the conduction edges of insulators other than silica lay 0.5 eV too low on silicon, on average, and 0.5 eV too high on germanium. Barriers for holes were 0.7 eV too high on average, and Al₂O₃'s and HfO₂'s on silicon 0.9 to 2.3 eV too high. Nine of the alloy channels weren't compared, SiGe among them. The channel's gap, which the barrier for electrons subtracts, is unchecked, as are the density, the permittivity and the bonds.", "properties": {}}, "caveats": ["The potential feels no long-range field, and it sets where the ions near the interface end up, and so the interface's dipole. Melting eight pairs again in r²SCAN moved their mean barriers by up to 0.7 eV, and the standard errors leave that out.", "A stack has a gap if r²SCAN gives it over 0.3 eV at its one k-point. The others are averaged in, and the mean is unsound if they are the majority.", "By our own rule, a cell is partly crystallised if its cations' strongest Bragg peak is over half a perfect crystal's. Glassy ones have 0.15 to 0.4 of it, and some lie between.", "The hybrid's gaps of these glasses can miss those of real films by about 2 eV either way. Silica's is 9.9 eV against a measured 8.9 (Afanas'ev and Stesmans, 2000)."], "this_stack": {"electron_barrier_ev": -0.227, "hole_barrier_ev": 4.413, "r2scan_gap_at_one_k_point_ev": 0.332}, "mean_of_all_stacks": {"electron_barrier_ev": 0.064, "hole_barrier_ev": 4.121, "percent_with_a_gap": 60.0}, "partly_crystallised": false, "strongest_bragg_peak_of_the_cations": 0.168, "mean_atom_of_the_channel_faces": {"bonds_to_insulator_anions": 2.0, "bonds_to_insulator_cations": 0.0, "bonds_along_the_face": 0.0, "share_with_under_four_bonds": 0.0}, "largest_force_left_ev_angstrom": 0.166, "quench_ps": 14.1, "structure_from_learned_potential": {"lattice_angstrom": [[10.88, 0.0, 0.0], [0.0, 10.88, 0.0], [0.0, 0.0, 32.112]], "sites_fractional": [["Si", 0.0117, 0.0178, 0.4223], ["Si", 0.229, 0.2139, 0.4268], ["Si", 0.9735, 0.4763, 0.4265], ["Si", 0.2724, 0.7634, 0.4239], ["Si", 0.4791, 0.9705, 0.4268], ["Si", 0.764, 0.2729, 0.4236], ["Si", 0.5156, 0.5142, 0.4197], ["Si", 0.7325, 0.7093, 0.4243], ["Si", 0.1268, 0.3705, 0.3864], ["Si", 0.3747, 0.1163, 0.3831], ["Si", 0.1238, 0.8709, 0.383], ["Si", 0.3751, 0.6257, 0.3794], ["Si", 0.6249, 0.3735, 0.3791], ["Si", 0.8721, 0.1287, 0.3814], ["Si", 0.6299, 0.8694, 0.3855], ["Si", 0.8753, 0.6152, 0.38], ["Si", 0.0014, 0.2524, 0.3399], ["Si", 0.2477, 0.9966, 0.3393], ["Si", 0.9993, 0.748, 0.3399], ["Si", 0.2465, 0.497, 0.3405], ["Si", 0.4967, 0.2454, 0.3398], ["Si", 0.7481, 0.9985, 0.3407], ["Si", 0.503, 0.7522, 0.3391], ["Si", 0.749, 0.4971, 0.3371], ["Si", 0.125, 0.125, 0.2964], ["Si", 0.375, 0.375, 0.2964], ["Si", 0.125, 0.625, 0.2964], ["Si", 0.375, 0.875, 0.2964], ["Si", 0.625, 0.125, 0.2964], ["Si", 0.875, 0.375, 0.2964], ["Si", 0.625, 0.625, 0.2964], ["Si", 0.875, 0.875, 0.2964], ["Si", 0.0, 0.0, 0.2541], ["Si", 0.25, 0.25, 0.2541], ["Si", 0.0, 0.5, 0.2541], ["Si", 0.25, 0.75, 0.2541], ["Si", 0.5, 0.0, 0.2541], ["Si", 0.75, 0.25, 0.2541], ["Si", 0.5, 0.5, 0.2541], ["Si", 0.75, 0.75, 0.2541], ["Si", 0.125, 0.375, 0.2117], ["Si", 0.375, 0.125, 0.2117], ["Si", 0.125, 0.875, 0.2117], ["Si", 0.375, 0.625, 0.2117], ["Si", 0.625, 0.375, 0.2117], ["Si", 0.875, 0.125, 0.2117], ["Si", 0.625, 0.875, 0.2117], ["Si", 0.875, 0.625, 0.2117], ["Si", 0.0, 0.25, 0.1694], ["Si", 0.25, 0.0, 0.1694], ["Si", 0.0, 0.75, 0.1694], ["Si", 0.25, 0.5, 0.1694], ["Si", 0.5, 0.25, 0.1694], ["Si", 0.75, 0.0, 0.1694], ["Si", 0.5, 0.75, 0.1694], ["Si", 0.75, 0.5, 0.1694], ["Si", 0.125, 0.125, 0.127], ["Si", 0.375, 0.375, 0.127], ["Si", 0.125, 0.625, 0.127], ["Si", 0.375, 0.875, 0.127], ["Si", 0.625, 0.125, 0.127], ["Si", 0.875, 0.375, 0.127], ["Si", 0.625, 0.625, 0.127], ["Si", 0.875, 0.875, 0.127], ["Si", 0.9946, 0.0046, 0.083], ["Si", 0.2503, 0.2552, 0.0841], ["Si", 0.9977, 0.5011, 0.084], ["Si", 0.2435, 0.7613, 0.0846], ["Si", 0.4971, 0.0025, 0.0831], ["Si", 0.748, 0.2547, 0.0837], ["Si", 0.4971, 0.5014, 0.085], ["Si", 0.7473, 0.7559, 0.0834], ["Si", 0.1321, 0.3862, 0.0409], ["Si", 0.3734, 0.1321, 0.0408], ["Si", 0.123, 0.8883, 0.0389], ["Si", 0.3754, 0.6366, 0.0461], ["Si", 0.6217, 0.3801, 0.0412], ["Si", 0.8705, 0.1324, 0.0395], ["Si", 0.6279, 0.8866, 0.0391], ["Si", 0.8708, 0.6265, 0.0418], ["Si", 0.018, 0.2463, 0.0014], ["Si", 0.2268, 0.0413, 0.9955], ["Si", 0.01, 0.7394, 0.0013], ["Si", 0.2327, 0.5467, 0.0009], ["Si", 0.5127, 0.2423, 0.998], ["Si", 0.7238, 0.036, 0.9932], ["Si", 0.5149, 0.739, 0.0024], ["Si", 0.7203, 0.5284, 0.9987], ["Ga", 0.0129, 0.0734, 0.8403], ["O", 0.9532, 0.1502, 0.793], ["O", 0.2971, 0.5423, 0.955], ["O", 0.585, 0.0572, 0.8066], ["O", 0.2129, 0.8389, 0.896], ["Ga", 0.4527, 0.2335, 0.5833], ["O", 0.0758, 0.0946, 0.8901], ["O", 0.4657, 0.5534, 0.7997], ["Ga", 0.2649, 0.6561, 0.6871], ["O", 0.2435, 0.6252, 0.8651], ["Ga", 0.9042, 0.7326, 0.6526], ["O", 0.9911, 0.8643, 0.6306], ["Ga", 0.5773, 0.9094, 0.7807], ["O", 0.962, 0.3804, 0.8505], ["O", 0.8769, 0.4484, 0.6692], ["O", 0.2678, 0.0368, 0.7431], ["O", 0.2647, 0.8105, 0.712], ["O", 0.2863, 0.1915, 0.586], ["O", 0.0748, 0.6584, 0.539], ["O", 0.697, 0.2206, 0.4654], ["Ga", 0.1659, 0.5771, 0.4978], ["Zr", 0.1308, 0.4703, 0.8633], ["Ga", 0.8389, 0.8373, 0.8268], ["Ga", 0.7518, 0.0732, 0.8989], ["O", 0.3273, 0.2373, 0.6811], ["O", 0.1187, 0.1149, 0.4371], ["O", 0.9638, 0.3175, 0.9611], ["O", 0.2606, 0.4676, 0.5228], ["O", 0.9959, 0.1309, 0.5558], ["O", 0.117, 0.0868, 0.6349], ["O", 0.8053, 0.2317, 0.8941], ["O", 0.7697, 0.9931, 0.9471], ["O", 0.8115, 0.3278, 0.6042], ["O", 0.7556, 0.6432, 0.6466], ["O", 0.3507, 0.4992, 0.6888], ["Zr", 0.9113, 0.9681, 0.5244], ["O", 0.9483, 0.799, 0.8677], ["O", 0.5194, 0.075, 0.5728], ["Ga", 0.4722, 0.1201, 0.8467], ["O", 0.045, 0.6039, 0.819], ["Zr", 0.1577, 0.0526, 0.5746], ["O", 0.4787, 0.7738, 0.776], ["O", 0.2265, 0.7577, 0.7919], ["O", 0.4158, 0.3053, 0.7522], ["O", 0.6342, 0.6604, 0.7186], ["O", 0.2219, 0.6983, 0.4649], ["Ga", 0.6496, 0.2915, 0.8597], ["O", 0.4461, 0.782, 0.9604], ["O", 0.1196, 0.9528, 0.8182], ["O", 0.6596, 0.4092, 0.6983], ["O", 0.6257, 0.1787, 0.6829], ["Ga", 0.6432, 0.7537, 0.6701], ["O", 0.4618, 0.448, 0.4596], ["O", 0.7514, 0.889, 0.6826], ["O", 0.1476, 0.2973, 0.7346], ["O", 0.0102, 0.539, 0.4718], ["O", 0.9926, 0.5511, 0.9064], ["Zr", 0.1361, 0.8963, 0.7587], ["O", 0.7582, 0.0062, 0.7518], ["O", 0.8021, 0.7199, 0.4683], ["O", 0.6172, 0.6343, 0.9882], ["O", 0.7209, 0.4468, 0.868], ["Ga", 0.3678, 0.3702, 0.4968], ["O", 0.4808, 0.2984, 0.8402], ["O", 0.9463, 0.4263, 0.7632], ["O", 0.9412, 0.9711, 0.4644], ["O", 0.1207, 0.6418, 0.9916], ["O", 0.7636, 0.0933, 0.5412], ["Zr", 0.7851, 0.2772, 0.6675], ["Ga", 0.3787, 0.6992, 0.8153], ["Ga", 0.8569, 0.5048, 0.6113], ["O", 0.9841, 0.6269, 0.6167], ["Ga", 0.6054, 0.648, 0.7777], ["O", 0.2873, 0.2432, 0.4717], ["O", 0.4875, 0.2802, 0.5288], ["O", 0.3732, 0.8687, 0.4378], ["Ga", 0.7674, 0.1116, 0.7981], ["Zr", 0.4395, 0.9349, 0.6068], ["O", 0.5301, 0.9475, 0.7244], ["Zr", 0.1221, 0.7678, 0.846], ["Zr", 0.4837, 0.355, 0.6855], ["O", 0.9433, 0.7792, 0.9589], ["O", 0.8509, 0.8124, 0.5448], ["O", 0.618, 0.1412, 0.9846], ["O", 0.4574, 0.3084, 0.9574], ["Zr", 0.8896, 0.6498, 0.5187], ["O", 0.8682, 0.3734, 0.4387], ["O", 0.8487, 0.1056, 0.6353], ["O", 0.3839, 0.0129, 0.656], ["Ga", 0.6488, 0.5671, 0.9041], ["Ga", 0.8632, 0.8703, 0.7322], ["O", 0.9521, 0.8384, 0.781], ["O", 0.5292, 0.02, 0.4722], ["Ga", 0.1869, 0.4208, 0.6925], ["Ga", 0.8534, 0.1797, 0.5824], ["Ga", 0.3802, 0.419, 0.9252], ["O", 0.4841, 0.5454, 0.9057], ["O", 0.5282, 0.801, 0.634], ["Ga", 0.6635, 0.029, 0.7022], ["O", 0.8155, 0.5377, 0.557], ["Ga", 0.3707, 0.9419, 0.7065], ["Ga", 0.8339, 0.4242, 0.8125], ["O", 0.1405, 0.5662, 0.7195], ["O", 0.2536, 0.3728, 0.8923], ["Zr", 0.1134, 0.7522, 0.5924], ["O", 0.2709, 0.9015, 0.5846], ["O", 0.4955, 0.3325, 0.6254], ["O", 0.751, 0.4865, 0.9494], ["O", 0.617, 0.6172, 0.4336], ["Ga", 0.2254, 0.0179, 0.8977], ["O", 0.899, 0.2072, 0.7077], ["O", 0.3287, 0.0548, 0.8551], ["O", 0.0065, 0.9566, 0.712], ["O", 0.1167, 0.1414, 0.9878], ["O", 0.2294, 0.6899, 0.6334], ["Ga", 0.9879, 0.2611, 0.751], ["Ga", 0.2894, 0.2029, 0.7368], ["Zr", 0.6036, 0.139, 0.5101], ["O", 0.7022, 0.7949, 0.7974], ["Ga", 0.3966, 0.397, 0.8017], ["Ga", 0.899, 0.6977, 0.9125], ["O", 0.8271, 0.0111, 0.8456], ["Ga", 0.099, 0.5201, 0.7734], ["O", 0.7358, 0.276, 0.808], ["O", 0.4468, 0.7679, 0.8623], ["O", 0.7423, 0.5386, 0.7797], ["O", 0.8984, 0.708, 0.7103], ["Zr", 0.3583, 0.7158, 0.9107], ["Zr", 0.7895, 0.5455, 0.7148], ["Ga", 0.2154, 0.23, 0.6381], ["O", 0.2231, 0.4332, 0.8045], ["O", 0.2854, 0.0147, 0.9509], ["O", 0.7406, 0.6997, 0.8945], ["O", 0.1283, 0.3675, 0.6438], ["O", 0.0757, 0.9109, 0.5465], ["Ga", 0.9762, 0.0163, 0.6588], ["O", 0.5992, 0.14, 0.8847], ["Zr", 0.8825, 0.3885, 0.9122]]}, "structure_after_r2scan": {"lattice_angstrom": [[10.88, 0.0, 0.0], [0.0, 10.88, 0.0], [0.0, 0.0, 32.112]], "sites_fractional": [["Si", 0.0147, 0.0166, 0.4219], ["Si", 0.2302, 0.2112, 0.4263], ["Si", 0.9744, 0.4739, 0.4247], ["Si", 0.2736, 0.7635, 0.4234], ["Si", 0.4786, 0.9695, 0.4257], ["Si", 0.7661, 0.2722, 0.4229], ["Si", 0.519, 0.5142, 0.4198], ["Si", 0.7344, 0.7091, 0.4238], ["Si", 0.129, 0.3692, 0.3864], ["Si", 0.3752, 0.1155, 0.3828], ["Si", 0.1249, 0.87, 0.383], ["Si", 0.3766, 0.6246, 0.3801], ["Si", 0.6254, 0.3725, 0.3794], ["Si", 0.8734, 0.1267, 0.3818], ["Si", 0.6312, 0.8692, 0.3858], ["Si", 0.8761, 0.6152, 0.3798], ["Si", 0.0014, 0.2518, 0.3398], ["Si", 0.2479, 0.9961, 0.3389], ["Si", 0.9997, 0.7481, 0.3395], ["Si", 0.2477, 0.4974, 0.3403], ["Si", 0.497, 0.2455, 0.3395], ["Si", 0.7483, 0.9983, 0.3404], ["Si", 0.5033, 0.7517, 0.3392], ["Si", 0.749, 0.4966, 0.337], ["Si", 0.125, 0.125, 0.2964], ["Si", 0.375, 0.375, 0.2964], ["Si", 0.125, 0.625, 0.2964], ["Si", 0.375, 0.875, 0.2964], ["Si", 0.625, 0.125, 0.2964], ["Si", 0.875, 0.375, 0.2964], ["Si", 0.625, 0.625, 0.2964], ["Si", 0.875, 0.875, 0.2964], ["Si", 0.0, 0.0, 0.2541], ["Si", 0.25, 0.25, 0.2541], ["Si", 0.0, 0.5, 0.2541], ["Si", 0.25, 0.75, 0.2541], ["Si", 0.5, 0.0, 0.2541], ["Si", 0.75, 0.25, 0.2541], ["Si", 0.5, 0.5, 0.2541], ["Si", 0.75, 0.75, 0.2541], ["Si", 0.125, 0.375, 0.2117], ["Si", 0.375, 0.125, 0.2117], ["Si", 0.125, 0.875, 0.2117], ["Si", 0.375, 0.625, 0.2117], ["Si", 0.625, 0.375, 0.2117], ["Si", 0.875, 0.125, 0.2117], ["Si", 0.625, 0.875, 0.2117], ["Si", 0.875, 0.625, 0.2117], ["Si", 0.0, 0.25, 0.1694], ["Si", 0.25, 0.0, 0.1694], ["Si", 0.0, 0.75, 0.1694], ["Si", 0.25, 0.5, 0.1694], ["Si", 0.5, 0.25, 0.1694], ["Si", 0.75, 0.0, 0.1694], ["Si", 0.5, 0.75, 0.1694], ["Si", 0.75, 0.5, 0.1694], ["Si", 0.125, 0.125, 0.127], ["Si", 0.375, 0.375, 0.127], ["Si", 0.125, 0.625, 0.127], ["Si", 0.375, 0.875, 0.127], ["Si", 0.625, 0.125, 0.127], ["Si", 0.875, 0.375, 0.127], ["Si", 0.625, 0.625, 0.127], ["Si", 0.875, 0.875, 0.127], ["Si", 0.9952, 0.004, 0.0832], ["Si", 0.2508, 0.2546, 0.0842], ["Si", 0.9983, 0.5006, 0.0841], ["Si", 0.2445, 0.7599, 0.0847], ["Si", 0.4977, 0.0017, 0.0834], ["Si", 0.7487, 0.2534, 0.0839], ["Si", 0.4974, 0.5009, 0.0853], ["Si", 0.7479, 0.7545, 0.0836], ["Si", 0.1323, 0.3852, 0.0409], ["Si", 0.3738, 0.1306, 0.041], ["Si", 0.1232, 0.8867, 0.0393], ["Si", 0.3757, 0.6347, 0.0458], ["Si", 0.6209, 0.3782, 0.0416], ["Si", 0.8715, 0.1316, 0.0395], ["Si", 0.6277, 0.8843, 0.0392], ["Si", 0.8715, 0.6258, 0.0417], ["Si", 0.0207, 0.2436, 0.0018], ["Si", 0.2272, 0.0381, 0.9971], ["Si", 0.0115, 0.7386, 0.0018], ["Si", 0.2322, 0.5454, 0.0014], ["Si", 0.5134, 0.2402, 0.9987], ["Si", 0.7238, 0.0342, 0.995], ["Si", 0.5164, 0.7359, 0.0027], ["Si", 0.7201, 0.5258, 0.0001], ["Ga", 0.008, 0.0672, 0.8418], ["O", 0.951, 0.1455, 0.7943], ["O", 0.2947, 0.5393, 0.9545], ["O", 0.5825, 0.052, 0.8097], ["O", 0.2112, 0.8324, 0.8969], ["Ga", 0.4547, 0.2291, 0.583], ["O", 0.075, 0.0874, 0.8909], ["O", 0.4625, 0.5474, 0.7996], ["Ga", 0.2603, 0.6496, 0.6861], ["O", 0.2456, 0.6213, 0.8634], ["Ga", 0.9077, 0.7168, 0.6524], ["O", 0.9879, 0.8511, 0.6297], ["Ga", 0.5683, 0.9047, 0.7841], ["O", 0.9612, 0.3784, 0.8508], ["O", 0.8727, 0.4442, 0.6683], ["O", 0.2584, 0.0306, 0.743], ["O", 0.2599, 0.8028, 0.712], ["O", 0.289, 0.1867, 0.5861], ["O", 0.0777, 0.6501, 0.5385], ["O", 0.7004, 0.22, 0.4656], ["Ga", 0.1693, 0.5736, 0.4959], ["Zr", 0.1299, 0.4673, 0.8638], ["Ga", 0.8354, 0.8347, 0.8267], ["Ga", 0.7496, 0.0736, 0.9017], ["O", 0.325, 0.2299, 0.6819], ["O", 0.1195, 0.1139, 0.4386], ["O", 0.9687, 0.3134, 0.9602], ["O", 0.2619, 0.4631, 0.5213], ["O", 0.9957, 0.1199, 0.5546], ["O", 0.12, 0.0729, 0.631], ["O", 0.8056, 0.2297, 0.8946], ["O", 0.7687, 0.9887, 0.9486], ["O", 0.815, 0.3184, 0.6037], ["O", 0.7544, 0.6407, 0.6471], ["O", 0.3453, 0.4916, 0.6879], ["Zr", 0.9099, 0.9571, 0.5233], ["O", 0.945, 0.7927, 0.867], ["O", 0.5205, 0.0703, 0.5742], ["Ga", 0.4699, 0.1166, 0.8496], ["O", 0.0447, 0.6021, 0.8186], ["Zr", 0.163, 0.0485, 0.5694], ["O", 0.4737, 0.7678, 0.7768], ["O", 0.2237, 0.7561, 0.7923], ["O", 0.4115, 0.2992, 0.7528], ["O", 0.6332, 0.6561, 0.7195], ["O", 0.2216, 0.7001, 0.465], ["Ga", 0.6479, 0.2897, 0.8607], ["O", 0.4484, 0.7781, 0.9599], ["O", 0.1124, 0.946, 0.8183], ["O", 0.657, 0.4055, 0.6981], ["O", 0.6216, 0.1753, 0.683], ["Ga", 0.6425, 0.7487, 0.6704], ["O", 0.4696, 0.4488, 0.4609], ["O", 0.7394, 0.8889, 0.6849], ["O", 0.1431, 0.2889, 0.7349], ["O", 0.0128, 0.5362, 0.4705], ["O", 0.9936, 0.5496, 0.9061], ["Zr", 0.1302, 0.8908, 0.7589], ["O", 0.7543, 0.0063, 0.7531], ["O", 0.804, 0.7216, 0.4685], ["O", 0.617, 0.6303, 0.9869], ["O", 0.7189, 0.4447, 0.8684], ["Ga", 0.3714, 0.3672, 0.4955], ["O", 0.4788, 0.2935, 0.8405], ["O", 0.9444, 0.4243, 0.7642], ["O", 0.9452, 0.9658, 0.4642], ["O", 0.121, 0.6403, 0.9909], ["O", 0.7636, 0.0822, 0.5412], ["Zr", 0.7825, 0.2714, 0.6674], ["Ga", 0.3738, 0.6913, 0.8167], ["Ga", 0.865, 0.4917, 0.6094], ["O", 0.9888, 0.6136, 0.6167], ["Ga", 0.6021, 0.6445, 0.7784], ["O", 0.2922, 0.239, 0.4711], ["O", 0.489, 0.2767, 0.5289], ["O", 0.3734, 0.8687, 0.4386], ["Ga", 0.765, 0.1086, 0.7996], ["Zr", 0.4393, 0.9292, 0.607], ["O", 0.5182, 0.9548, 0.7289], ["Zr", 0.1203, 0.7652, 0.847], ["Zr", 0.482, 0.3486, 0.6858], ["O", 0.9486, 0.7803, 0.9585], ["O", 0.8624, 0.7989, 0.5461], ["O", 0.6193, 0.1399, 0.9847], ["O", 0.4585, 0.3027, 0.9568], ["Zr", 0.8924, 0.6394, 0.5164], ["O", 0.8686, 0.3736, 0.4388], ["O", 0.855, 0.1015, 0.6358], ["O", 0.3793, 0.0055, 0.6563], ["Ga", 0.6477, 0.5629, 0.9068], ["Ga", 0.8584, 0.8704, 0.7305], ["O", 0.9434, 0.8391, 0.7798], ["O", 0.5297, 0.0205, 0.4714], ["Ga", 0.1836, 0.4119, 0.6923], ["Ga", 0.855, 0.1697, 0.5816], ["Ga", 0.3787, 0.4144, 0.9262], ["O", 0.4833, 0.5397, 0.9059], ["O", 0.5225, 0.796, 0.6365], ["Ga", 0.6541, 0.0284, 0.7056], ["O", 0.8214, 0.5274, 0.5559], ["Ga", 0.3645, 0.9349, 0.7069], ["Ga", 0.8302, 0.4227, 0.8141], ["O", 0.1366, 0.5586, 0.7188], ["O", 0.2532, 0.3698, 0.892], ["Zr", 0.113, 0.7472, 0.5903], ["O", 0.273, 0.8968, 0.583], ["O", 0.4946, 0.3262, 0.6262], ["O", 0.7513, 0.4798, 0.9508], ["O", 0.6199, 0.6172, 0.4343], ["Ga", 0.224, 0.0118, 0.9001], ["O", 0.8831, 0.2129, 0.712], ["O", 0.3265, 0.0494, 0.8568], ["O", 0.0029, 0.9535, 0.7104], ["O", 0.1191, 0.1393, 0.9872], ["O", 0.2286, 0.6873, 0.6326], ["Ga", 0.984, 0.2583, 0.7532], ["Ga", 0.2856, 0.196, 0.7375], ["Zr", 0.6057, 0.1376, 0.5088], ["O", 0.6951, 0.7912, 0.7996], ["Ga", 0.3937, 0.3912, 0.8023], ["Ga", 0.8987, 0.6961, 0.9137], ["O", 0.825, 0.008, 0.8466], ["Ga", 0.0966, 0.5166, 0.7734], ["O", 0.7339, 0.2731, 0.809], ["O", 0.4468, 0.7615, 0.8627], ["O", 0.7397, 0.535, 0.7799], ["O", 0.8964, 0.7042, 0.7102], ["Zr", 0.3593, 0.7095, 0.912], ["Zr", 0.7864, 0.5404, 0.715], ["Ga", 0.2166, 0.2152, 0.6381], ["O", 0.2206, 0.4284, 0.8043], ["O", 0.2867, 0.0075, 0.9524], ["O", 0.74, 0.6942, 0.8966], ["O", 0.1241, 0.3499, 0.645], ["O", 0.0779, 0.9036, 0.5454], ["Ga", 0.9807, 0.0039, 0.6559], ["O", 0.5979, 0.1404, 0.8866], ["Zr", 0.8828, 0.3863, 0.9136]]}, "definitions": "The barrier for holes is the channel's valence edge less the insulator's, and that for electrons is the insulator's conduction edge less the channel's. By our own rule, the glass's valence edge passes over one filled level for every 20 anions, which in oxides usually puts it 0.2 to 0.7 eV under the highest, and with nitrogen can put it further. Its conduction edge passes over up to as many empty levels that are spread over fewer than ten atoms.", "run_times": ["r²SCAN and HSE06 on the channel's crystal in our DFT code (8 atoms): 26 s on 16 vCPUs (Intel Xeon).", "melt, quench and vibrations of the glass with PET-MAD, 6 runs (114 atoms): 2,698 to 2,878 s each on 4 vCPUs (AMD EPYC).", "r²SCAN relaxation of the glass in our DFT code, 6 runs (114 atoms): 90 to 799 s each on 16 vCPUs (AMD EPYC, Intel Xeon).", "levels of the glass in our DFT code, once with HSE06 and twice with dielectric-dependent PBE0, 6 runs (114 atoms): 331 to 737 s each on 16 vCPUs (AMD EPYC, Intel Xeon).", "melt and quench of the insulator on the channel with PET-MAD, 10 runs (226 atoms): 751 to 1,454 s each on 16 vCPUs (AMD EPYC, Intel Xeon).", "r²SCAN relaxation of the stack in our DFT code, 10 runs (226 atoms): 210 to 406 s each on 16 vCPUs (AMD EPYC, Intel Xeon)."]}